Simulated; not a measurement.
{"formula": "Rh2PdAl3", "space_group": "P4/mmm", "property": "relaxed structure and formation energy", "method": {"name": "r²SCAN", "program": "dft", "known_error": "On alloys and other crystals with few anions or none in our tests, it missed measured formation enthalpies by 0.05 eV per atom and volumes by 1.5% on average. Its competing phases and elements may have used any of our builds. Put on one zero, their energies agreed within 0.13 meV per atom in nine of ten, but about one magnetic run in fifty ended in another state."}, "notes": ["A learned potential took the relaxation's first steps, and DFT finished it. No distortion of lower symmetry was looked for, except any that an order of spins or orbitals brings, so the crystal may be unstable against one.", "The hull is built from a list of measured and predicted phases of these elements, in the same method. Most of those were relaxed by a learned potential and then loosely by DFT, which in a few left the potential's cell as it was.", "In our tests the cohesive energies of 22 transition metals missed by 0.4 eV per atom on average, and a compound carries its elements' errors in proportion.", "The states at the Fermi level are averaged over about 0.1 eV.", "A label such as Al1 counts that element's sites, in the structure's order.", "The formation energy is relative to fcc Rh, fcc Pd (ferromagnetic in r²SCAN, unlike the real metal; the moments lower that metal by about 10 meV per Pd atom) and fcc Al.", "Our list of phases has no other structure of this formula, so none was compared."], "structure": {"cell": {"a": 2.939, "c": 9.429}, "sites": [["Rh", "2g", 0, 0, 0.3372], ["Pd", "1a", 0, 0, 0], ["Al", "1d", 0.5, 0.5, 0.5], ["Al", "2h", 0.5, 0.5, 0.1751]], "relaxed_in": "r²SCAN", "before_relaxation": {"source": "a calculated one from the Alexandria database", "space_group": "P4/mmm", "cell": {"a": 2.97, "c": 9.445}, "sites": [["Rh", "2g", 0, 0, 0.3364], ["Pd", "1a", 0, 0, 0], ["Al", "1d", 0.5, 0.5, 0.5], ["Al", "2h", 0.5, 0.5, 0.174]]}}, "values": {"formation_energy_eV_per_atom": -1.056, "energy_above_hull_meV_per_atom": 31, "cohesive_energy_eV_per_atom": 5.35, "band_gap_eV": 0.0, "states_at_fermi_level_per_eV_per_atom": 0.31, "unenhanced_sommerfeld_coefficient_mJ_per_K2_per_mol_of_atoms": 0.73, "density_g_per_cm3": 8.01, "volume_Å3_per_atom": 13.58, "magnetic_order": "none", "dimensions_of_bonding": 3, "is_polar": false, "nearest_neighbours_Å": {"Rh–Al": 2.58, "Pd–Al": 2.65}, "neighbours": {"Rh": "8 Al at 2.58 Å and 5 Rh (4 at 2.94 and 1 at 3.07 Å)", "Pd": "8 Al at 2.65 Å and 4 Pd at 2.94 Å", "Al1": "8 Rh at 2.58 Å and 4 Al at 2.94 Å", "Al2": "4 Rh at 2.58 Å, 4 Pd at 2.65 Å and 4 Al at 2.94 Å"}, "shortest_distances_of_other_pairs_Å": {"Rh–Pd": 3.18}, "lowest_mixture_of_other_formulas": [{"formula": "RhAl", "space_group": "Pm-3m", "share_of_atoms": 0.667, "formation_energy_eV_per_atom": -1.167, "structure_is_from": "the Materials Project"}, {"formula": "PdAl", "space_group": "P2_13", "share_of_atoms": 0.333, "formation_energy_eV_per_atom": -0.926, "structure_is_from": "the Materials Project"}], "energy_above_that_mixture_meV_per_atom": 31}, "notes_on_the_results": {"notes": ["No lower state came from starting with parallel spins."]}, "run_times": {"relaxation_and_ground_state": ["The learned potential PET-MAD, first guess at the structure, which DFT may not use (6 atoms): 15 s on 4 vCPUs (AMD EPYC).", "r²SCAN single point, 5 runs (6 atoms): from 6 s (392 k-points, light settings) to 11 s (1,152 k-points) on 4 vCPUs (AMD EPYC), summing to 41 s.", "r²SCAN relaxation (6 atoms, 486 k-points, 7 steps): 13 s on 4 vCPUs (AMD EPYC).", "r²SCAN single point with band energies (6 atoms, 588 k-points, bands at 247 k-points): 14 s on 4 vCPUs (AMD EPYC).", "Together these used 5.5 vCPU-minutes."]}}